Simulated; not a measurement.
{"molecule": "La(NH2)2", "what": "The cross section and rate for the ionisation of diamidolanthanum by electrons, with its polarisability, in the gas", "formula": "H4LaN2", "ligands": {"NH2": "amido"}, "about": "Each species is calculated as one molecule in vacuum, in its lowest form found. Molecules are chosen to fill series, and some have never been made.", "series": ["The ions of M(NH2)2, in the gas", "The ions of LaX2, in the gas", "The ions of La(NH2)ₙ, in the gas"], "method": {"structure": "The lowest form found of the neutral, a doublet, from starts that the learned potential OrbMol-v2 proposed. It was relaxed in ωB97X-D3(BJ), in PySCF.", "cross_section": "The binary-encounter-Bethe (BEB) model of Kim and Rudd (Phys. Rev. A 50, 3954), a formula with no fitted constant, on the binding and kinetic energies of Hartree–Fock orbitals from PySCF 2.15.1. Those are in def2-TZVP. The level with the largest share (98%) of the orbital that ωB97X-D3(BJ)'s ion lacks is moved to ωB97M-V's vertical ionisation energy, as is any that lies above that, and the others keep Hartree–Fock's energies, which are often too deep. The rates depend strongly on those levels, so they're rougher than the peak. It's the total over all the ions that a collision gives, but leaves out excitation followed by autoionisation. Orbitals of like energies are listed together. Atoms beyond Ne have that basis uncontracted, and SBKJC core potentials, after Huo and Kim (Chem. Phys. Lett. 319, 576). Ionisation from those cores is left out.", "on_G₀W₀'s_levels": "The same sum, on ωB97X-D3(BJ)'s orbitals in that basis, with their binding energies from PySCF's G₀W₀ (density-fitted, by analytic continuation), and with no level moved. Each estimates a band of the photoelectron spectrum, without spin–orbit coupling, though beyond about 20 eV a real band often breaks up into satellites. Levels that DFT puts deeper than 40 eV only keep DFT's energies, and are marked so. A level's make-up is Löwdin's, in the free atoms' orbitals. Each spin has levels of its own, which only roughly stand for the ion's multiplets.", "dipole_and_polarisability": "ωB97M-V without its VV10 term, in PySCF, with all electrons in x2c-TZVPPall and diffuse functions. The polarisability is the electronic part alone, from the dipole in small static fields."}, "checks_against_measurements": ["On 1 measured peak cross section of a transition metal's compound, BEB on Hartree–Fock's levels is off by 0.30 Å² (2.0%), but that is too few to judge. BEB on G₀W₀'s levels is off by 9.7%.", "The rates, and the cross sections away from the peak, aren't checked.", "On 23 measured first photoelectron bands of transition metals' compounds (mostly closed shells), G₀W₀ is off by a mean of 0.25 eV (2.6%) and at most 0.7 eV, which passes the limit of 5% that was set beforehand. Their deeper levels aren't checked.", "On 16 measured polarisabilities (of hydrides, halides, three metallocenes and OsO4), ωB97M-V is off by a mean of 0.31 Å³ (3.6%), which passes the limit of 6% that was set beforehand, as do its trends. It had no case like this one, so this counts as unchecked."], "vertical_ionisation_energy_eV": {"ωB97M-V": 4.89, "PBE0-D3(BJ)": 5.0, "r²SCAN-D4": 4.93, "B2GP-PLYP-D3(BJ)": 4.99, "CCSD(T)": 5.01}, "Hartree–Fock_orbitals_[binding_eV,kinetic_eV,electrons]": [[5.0, 6.7, 1, "moved to the ionisation energy"], [9.9, 36.7, 2], [10.1, 35.8, 2], [12.7, 41.8, 2], [13.0, 41.3, 2], [16.3, 34.2, 4], [26.8, 34.1, 3], [27.2, 32.9, 1], [27.9, 24.4, 2], [29.8, 40.9, 2], [30.4, 38.2, 2], [48.7, 17.1, 2], [421.8, 601.9, 4]], "BEB_cross_section_Å²": {"8 eV": 2.41, "10 eV": 3.39, "12 eV": 4.48, "15 eV": 5.97, "20 eV": 8.02, "30 eV": 10.3, "50 eV": 11.9, "70 eV": 12.0, "100 eV": 11.3, "200 eV": 8.61, "500 eV": 4.94, "1000 eV": 2.97}, "its_peak": {"eV": 60, "Å²": 12.1}, "BEB_rate_coefficient_for_Maxwellian_electrons_m³_per_s": {"kT = 2 eV": {"value": 5.2e-15, "with_the_methods'_highest_and_lowest_ionisation_energies": [4.8e-15, 5.2e-15]}, "kT = 3 eV": {"value": 1.6e-14, "with_the_methods'_highest_and_lowest_ionisation_energies": [1.5e-14, 1.6e-14]}, "kT = 5 eV": {"value": 4.7e-14, "with_the_methods'_highest_and_lowest_ionisation_energies": [4.5e-14, 4.7e-14]}, "kT = 10 eV": {"value": 1.4e-13, "with_the_methods'_highest_and_lowest_ionisation_energies": [1.3e-13, 1.4e-13]}}, "on_G₀W₀'s_levels": {"G₀W₀_levels_[binding_eV,kinetic_eV,electrons,make-up]": [[5.1, 8.2, 1, "69% La 6s"], [8.8, 37.5, 2, "91% N 2p"], [9.1, 36.5, 2, "84% N 2p"], [11.4, 42.8, 2, "65% N 2p"], [11.6, 42.2, 2, "70% N 2p"], [15.2, 35.0, 4, "64% N 2p, 32% H 1s"], [23.8, 42.6, 2, "34% N 2s, 32% La 5p"], [24.3, 43.8, 2, "40% N 2s, 27% La 5p"], [25.4, 24.3, 2, "99% La 5p"], [26.2, 30.9, 4, "64% La 5p, 24% N 2s"], [43.7, 17.3, 2, "97% La 5s", "DFT's"], [390.6, 601.4, 4, "100% N 1s", "DFT's"]], "BEB_cross_section_Å²": {"8 eV": 1.93, "10 eV": 3.14, "12 eV": 4.44, "15 eV": 6.27, "20 eV": 8.7, "30 eV": 11.4, "50 eV": 13.4, "70 eV": 13.4, "100 eV": 12.6, "200 eV": 9.59, "500 eV": 5.48, "1000 eV": 3.28}, "its_peak": {"eV": 60, "Å²": 13.5}, "BEB_rate_coefficient_for_Maxwellian_electrons_m³_per_s": {"kT = 2 eV": 4.4e-15, "kT = 3 eV": 1.5e-14, "kT = 5 eV": 4.8e-14, "kT = 10 eV": 1.5e-13}, "agreement": "Its first level, at 5.09 eV, is 4% above ωB97M-V's vertical ionisation energy. Its peak is 12% above that on Hartree–Fock's levels, and its rate at kT = 3 eV is 8% below theirs."}, "in_ωB97M-V": {"dipole_moment_D": 0.21, "mean_polarisability_Å³": 28.2}, "atoms_in_ωB97X-D3(BJ)_Å": "La 0.000 0.000 0.000; N 1.520 -1.294 1.101; H 2.532 -1.242 1.017; H 1.338 -2.035 1.772; N -2.165 -0.442 0.558; H -2.509 -1.118 1.234; H -2.993 0.008 0.174", "run_times": ["ωB97X-D3(BJ) relaxations of a neutral species, with its vibrations, and its single points in four functionals and with spin–orbit coupling, and its ions at that structure, its Hartree–Fock orbitals and its dipole in small fields, in PySCF (7 atoms): 502 s on 4 vCPUs (AMD EPYC).", "ωB97X-D3(BJ) single points of a neutral and its cation, with the neutral's Hartree–Fock orbitals and G0W0 levels, in PySCF (7 atoms): 27 s on 4 vCPUs (AMD EPYC)."]}